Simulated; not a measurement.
{"material": "Ni₃Ge on Ga₂AsSb(001)", "family": "metallic compounds on III–V and II–VI semiconductors", "design": {"semiconductor": "Ga2AsSb", "face": "(001)", "contact": "Ni3Ge"}, "name": "Ni₃Ge on Ga₂AsSb(001)", "semiconductor": "Ga2AsSb", "semiconductor_face": "(001)", "contact": "Ni3Ge", "contact_structure": "Cu₃Au type", "contact_space_group": "Pm-3m", "spin": "none, so any magnetic order is left out", "terminating_element": null, "segregated_element": null, "method": "Periodic cells of alternating semiconductor and contact, each with two interfaces and its own orientation of the contact, which takes the strain. The learned potential PET-MAD chose each cell's endings and arrangement. Our DFT code then relaxed all but the semiconductor's middle in r²SCAN (PAW, 480 eV). A barrier joins r²SCAN's Fermi level to the bulk's HSE06 band edges through the electrostatic potential in that middle, with spin–orbit coupling in the valence edge. It and the interface energy are means of the cell's two interfaces. The interface energy is against the bulk semiconductor and the strained contact, whose strain energy is the learned potential's, at the chemical potentials given, which are in the middle of any range that is left free, and against the pure element for any added atoms. That with no reservoir has each cell at the potentials that favour it least, of those that the two crystals allow with the difference between the two mixed elements held as given. A relaxation has settled once its forces are under 0.12 eV/Å and the next step promises under 0.03 eV, or once they are under 0.35 eV/Å and two steps have gained under 0.03 eV.", "check_against_measurements": {"summary": "This method failed its comparison with measurements on such contacts. Against 47 published barriers of cleanly laid contacts on III–V crystals, nearly all pure metals and two on an antimony-covered face, it was 0.30 eV off (root mean square), and 0.19 eV too low on average. The difference between two contacts on one crystal was 0.22 eV off, which is worse than the 0.17 eV of predicting none, though the difference between two semiconductors under one metal did beat that. These compounds, the ordered alloys and interface energies are unchecked. So these values are this method's, and aren't known to be a real contact's.", "properties": {}}, "notes": ["arsenic's chemical potential is against its layers as r²SCAN relaxed them, which lie much further apart than in grey arsenic", "every interface is clean and at 0 K; the search lets the outer 3 to 4 Å of each crystal mix, which for a reactive metal can take up most or all of the contact, as that may be only 11 Å thick", "the search is short and can miss the lowest arrangement, and the barriers have no image lowering or band bending", "the k-mesh is shifted to leave out the zone's centre, so states at a band's very edge aren't sampled; a negative barrier means that the Fermi level lies in the band, and its size is rough", "VASP supplied the band edges' small steps from the k-mesh to the true extrema, and the spin–orbit shift", "the two mixed elements' chemical potentials differ as the energies of formation of GaAs and GaSb do, or as nearly as the contact allows", "Ga₂AsSb is an ordered crystal, which stands for the alloy with equal parts", "a parent compound's calculated gap is 0.2 to 0.4 eV too narrow, so this crystal's is probably narrower than the real alloy's"], "caution": "Some of these results are doubtful; see the notes after them.", "electron_barrier_eV": 0.19, "hole_barrier_eV": 0.22, "hse06_band_gap_eV": 0.41, "interface_energy_J_per_m2": 0.85, "interface_energy_with_no_reservoir_J_per_m2": 1.01, "values_are": "means over the cells", "cells_without_a_result": 0, "barrier_standard_error_eV": 0.08, "barrier_standard_error_is": "from the difference between a cell's two interfaces", "chemical_potentials_against_the_elements_eV": {"Ga": -0.2, "As": -0.63, "Sb": -0.2, "Ni": -0.16, "Ge": -0.49}, "cells": [{"contact_face": "(111)", "contact_strains_percent": [0.3, -3.5], "area_angstrom2": 104.6, "formula": "As24Ga55Ge34Ni104Sb29", "electron_barrier_eV": 0.11, "hole_barrier_eV": 0.3, "interface_energy_J_per_m2": 0.78, "k_mesh": [4, 2, 1], "largest_force_eV_per_angstrom": 0.047, "relaxation_settled": true, "thickest_mixed_layer_angstrom": 0.2, "contact_atoms": 138, "contact_atoms_over_3.6_angstrom_from_the_semiconductors": 93, "structure_from_the_learned_potential": {"lattice_angstrom": [[-8.351, 0.0, 0.0], [-4.176, -12.527, 0.0], [0.231, -6.283, 40.996]], "species": ["Ge", "Ni", "Ni", "Ge", "Ge", "Ni", "Ni", "Ge", "Ni", "Ge", "Ni", "Ni", "Ni", "Ni", "Ni", "Ni", "Ni", "Ni", "Ni", "Ni", "Ge", "Ge", "Ge", "Ni", "Ge", "Ni", "Ni", "Ni", "Ni", "Ni", "Ni", "Ga", "Ni", "Ni", "Ni", "Ni", "Ni", "Ni", "Ni", "Ga", "Ga", "Ga", "Ga", "Sb", "Sb", "Sb", "Sb", "Sb", "Ga", "Ga", "Ga", "Ga", "Ga", "Ga", "As", "As", "As", "As", "As", "As", "Ga", "Ga", "Ga", "Ga", "Ga", "Ga", "Sb", "Sb", "Sb", "Sb", "Sb", "Sb", "Ga", "Ga", "Ga", "Ga", "Ga", "Ga", "As", "As", "As", "As", "As", "As", "Ga", "Ga", "Ga", "Ga", "Ga", "Ga", "Sb", "Sb", "Sb", "Sb", "Sb", "Sb", "Ga", "Ga", "Ga", "Ga", "Ga", "Ga", "As", "As", "As", "As", "As", "As", "Ga", "Ga", "Ga", "Ga", "Ga", "Ga", "Sb", "Sb", "Sb", "Sb", "Sb", "Sb", "Ga", "Ga", "Ga", "Ga", "Ga", "Ga", "As", "As", "As", "As", "As", "As", "Ga", "Ga", "Ga", "Ga", "Ga", "Ga", "Sb", "Sb", "Sb", "Sb", "Sb", "Sb", "Ga", "Ga", "Ni", "Ni", "Ni", "Ni", "Ni", "Ni", "Ni", "Ni", "Ni", "Ni", "Ni", "Ni", "Ni", "Ge", "Ge", "Ge", "Ni", "Ni", "Ge", "Ge", "Ni", "Ni", "Ni", "Ni", "Ni", "Ni", "Ni", "Ni", "Ge", "Ni", "Ge", "Ni", "Ni", "Ge", "Ni", "Ge", "Ni", "Ni", "Ge", "Ni", "Ge", "Ge", "Ge", "Ge", "Ge", "Ni", "Ni", "Ni", "Ni", "Ni", "Ni", "Ni", "Ni", "Ni", "Ni", "Ni", "Ni", "Ni", "Ni", "Ni", "Ge", "Ge", "Ge", "Ge", "Ge", "Ni", "Ni", "Ni", "Ni", "Ni", "Ni", "Ni", "Ni", "Ni", "Ni", "Ni", "Ni", "Ni", "Ni", "Ni", "Ge", "Ge", "Ge", "Ge", "Ge", "Ni", "Ni", "Ni", "Ni", "Ni", "Ni", "Ni", "Ni", "Ni", "Ni", "Ni", "Ni", "Ni", "Ni", "Ni"], "cartesian_positions_angstrom": [[-3.586, -0.816, -14.929], [-7.756, -10.787, -14.94], [-5.634, -9.553, -14.925], [-11.928, -10.841, -14.866], [-7.744, -8.294, -14.856], [-3.579, -8.295, -14.863], [-9.838, -12.066, -14.89], [-3.59, -5.786, -14.796], [-9.82, -4.569, -14.857], [-7.74, -3.29, -14.781], [-5.649, -7.034, -14.833], [-5.691, -12.091, -14.888], [-9.853, -9.584, -14.864], [-9.83, -7.052, -14.842], [-7.781, -0.802, -14.845], [-3.581, -3.31, -14.834], [-7.746, -5.817, -14.809], [-1.5, -2.055, -14.828], [-5.658, -2.05, -14.804], [-5.686, -4.519, -14.749], [-6.328, -10.733, -12.972], [-10.499, -8.335, -12.913], [-6.346, -0.77, -12.897], [-8.307, -12.098, -12.891], [-2.148, -3.42, -12.856], [-6.318, -8.322, -12.837], [-4.203, -9.597, -12.791], [-8.451, -9.628, -12.787], [-4.228, -7.077, -12.708], [-8.374, -4.515, -12.716], [-4.321, -12.064, -12.744], [-6.322, -5.771, -12.719], [-4.113, -2.055, -12.722], [-8.418, -7.063, -12.681], [-2.12, -5.816, -12.724], [-8.506, -2.027, -12.689], [-4.244, -4.544, -12.652], [-10.464, -10.913, -12.717], [-6.284, -3.182, -12.522], [-2.12, -0.776, -12.388], [-4.986, -8.464, -10.864], [-9.024, -5.777, -10.766], [-8.944, -11.067, -10.79], [-7.722, -8.521, -10.68], [-11.858, -10.875, -10.588], [-3.518, -5.977, -10.528], [-7.791, -2.68, -10.402], [-4.808, -2.264, -10.355], [-8.506, -12.509, -8.837], [-8.292, -0.323, -8.824], [-4.192, -4.19, -8.647], [-4.129, -8.217, -8.604], [-8.364, -4.73, -8.519], [-8.303, -7.408, -8.352], [-10.405, -8.307, -7.308], [-2.102, -4.149, -7.284], [-6.223, -8.276, -7.21], [-6.252, -4.27, -7.249], [-10.468, -12.574, -7.301], [-6.304, -12.557, -7.515], [-10.44, -10.464, -5.927], [-10.468, -6.232, -5.893], [-6.267, -10.485, -5.968], [-6.236, -6.267, -5.818], [-6.263, -2.109, -5.908], [-2.091, -2.024, -5.945], [-8.351, -10.439, -4.326], [-8.351, -6.264, -4.326], [-4.176, -10.439, -4.326], [-4.176, -6.264, -4.326], [-4.176, -2.088, -4.326], [-8.351, -2.088, -4.326], [-8.351, -8.351, -2.748], [-8.351, -4.176, -2.748], [-4.176, -8.351, -2.748], [-4.176, -4.176, -2.748], [-8.351, -12.527, -2.748], [0.0, 0.0, -2.748], [-10.439, -8.351, -1.374], [-2.088, -4.176, -1.374], [-6.264, -8.351, -1.374], [-6.264, -4.176, -1.374], [-10.439, -12.527, -1.374], [-6.264, -12.527, -1.374], [-10.439, -10.439, 0.0], [-10.439, -6.264, 0.0], [-6.264, -10.439, 0.0], [-6.264, -6.264, 0.0], [-6.264, -2.088, 0.0], [-2.088, -2.088, 0.0], [-8.351, -10.439, 1.579], [-8.351, -6.264, 1.579], [-4.176, -10.439, 1.579], [-4.176, -6.264, 1.579], [-4.176, -2.088, 1.579], [-8.351, -2.088, 1.579], [-8.351, -8.351, 3.158], [-8.351, -4.176, 3.158], [-4.176, -8.351, 3.158], [-4.176, -4.176, 3.158], [-8.351, -12.527, 3.158], [0.0, 0.0, 3.158], [-10.439, -8.351, 4.531], [-2.088, -4.176, 4.531], [-6.264, -8.351, 4.531], [-6.264, -4.176, 4.531], [-10.439, -12.527, 4.531], [-6.264, -12.527, 4.531], [-10.442, -10.443, 5.885], [-10.441, -6.254, 5.908], [-6.265, -10.448, 5.883], [-6.264, -6.256, 5.902], [-6.262, -2.088, 5.928], [-2.091, -2.087, 5.936], [-8.352, -10.48, 7.448], [-4.18, -10.465, 7.449], [-8.348, -6.247, 7.489], [-4.182, -6.241, 7.493], [-8.346, -2.086, 7.535], [-4.182, -2.087, 7.547], [-8.334, -8.386, 8.981], [-4.194, -8.374, 8.992], [-12.504, -12.498, 9.097], [-8.315, -4.184, 9.12], [-8.373, -12.501, 9.117], [-4.201, -4.185, 9.136], [-10.435, -8.414, 10.316], [-6.272, -8.37, 10.366], [-6.252, -12.487, 10.47], [-2.072, -4.193, 10.507], [-10.452, -12.457, 10.541], [-6.269, -4.187, 10.583], [-10.429, -6.386, 11.698], [-2.077, -2.053, 11.822], [-6.271, -10.379, 11.82], [-10.458, -10.341, 11.908], [-6.282, -6.388, 11.911], [-6.273, -2.005, 11.955], [-4.043, -6.88, 13.353], [-8.513, -6.927, 13.435], [-4.083, -1.858, 13.495], [-8.312, -10.178, 13.495], [-4.249, -10.115, 13.526], [-8.454, -1.902, 13.554], [-7.467, -4.432, 13.895], [-4.901, -4.394, 13.923], [-4.077, -8.335, 15.453], [-8.248, -8.402, 15.476], [-4.077, -5.845, 15.723], [-8.269, -5.828, 15.742], [-4.096, -0.81, 15.775], [-8.245, -0.776, 15.783], [-10.34, -7.092, 15.786], [-4.062, -3.254, 15.823], [-8.304, -3.295, 15.809], [-2.0, -2.027, 15.822], [-8.248, -10.86, 15.823], [-4.077, -10.872, 15.825], [-6.161, -9.608, 15.821], [-6.182, -12.097, 15.9], [-2.026, -4.564, 15.887], [-6.192, -7.121, 15.919], [-10.344, -12.074, 15.917], [-6.201, -4.538, 15.91], [-10.369, -9.58, 15.929], [-6.194, -2.019, 16.015], [-11.099, -8.329, 17.849], [-4.798, -7.098, 17.84], [-6.925, -8.332, 17.85], [-8.975, -9.563, 17.866], [-8.971, -4.581, 17.861], [-2.726, -5.831, 17.872], [-2.723, -0.806, 17.905], [-4.8, -12.084, 17.899], [-8.982, -7.086, 17.828], [-2.702, -3.306, 17.904], [-4.802, -9.577, 17.848], [-6.893, -10.826, 17.915], [-6.899, -5.83, 17.899], [-4.781, -4.568, 17.872], [-4.791, -2.056, 17.944], [-8.977, -2.046, 17.889], [-11.075, -10.83, 17.934], [-6.906, -0.795, 17.955], [-8.966, -12.082, 17.905], [-6.91, -3.314, 17.948], [-11.741, -12.073, 20.0], [-7.563, -9.579, 19.973], [-3.39, -7.079, 19.95], [-7.566, -4.579, 19.973], [-3.382, -2.061, 19.984], [-5.472, -10.829, 19.958], [-3.388, -9.57, 19.956], [-5.479, -8.334, 19.922], [-9.652, -8.325, 19.92], [-7.565, -7.088, 19.941], [-9.65, -5.828, 19.921], [-5.473, -5.832, 19.93], [-3.387, -4.571, 19.94], [-5.477, -3.321, 19.965], [-1.29, -3.32, 19.942], [-7.562, -2.055, 19.989], [-1.296, -0.806, 19.956], [-5.473, -0.804, 19.98], [-7.558, -12.083, 19.973], [-9.643, -10.824, 19.961], [-6.158, -2.06, 22.032], [-6.155, -12.076, 22.037], [-10.332, -9.581, 22.016], [-6.163, -7.083, 22.001], [-1.982, -4.572, 21.991], [-8.249, -0.799, 22.039], [-10.331, -12.077, 22.034], [-4.072, -10.825, 22.036], [-8.239, -10.833, 22.036], [-6.158, -9.576, 22.027], [-8.25, -8.333, 22.018], [-4.076, -8.33, 22.01], [-10.336, -7.084, 21.99], [-4.075, -5.829, 21.997], [-8.251, -5.83, 22.0], [-6.162, -4.576, 22.009], [-8.247, -3.316, 22.016], [-4.072, -3.317, 22.01], [-1.98, -2.055, 22.009], [-4.068, -0.808, 22.035], [-4.756, -4.571, 24.034], [-8.922, -2.045, 24.057], [-8.916, -12.085, 24.082], [-4.754, -9.586, 24.094], [-8.927, -7.087, 24.054], [-6.846, -3.32, 24.078], [-4.749, -2.066, 24.089], [-6.836, -0.802, 24.097], [-2.657, -0.804, 24.094], [-4.749, -12.063, 24.122], [-6.838, -10.826, 24.128], [-11.011, -10.834, 24.098], [-8.923, -9.583, 24.093], [-11.009, -8.336, 24.073], [-6.839, -8.337, 24.104], [-4.758, -7.089, 24.067], [-6.846, -5.834, 24.067], [-2.662, -5.828, 24.039], [-8.927, -4.58, 24.05], [-2.654, -3.308, 24.043]]}, "structure_relaxed_in_r2scan": {"lattice_angstrom": [[-8.351, 0.0, 0.0], [-4.176, -12.527, 0.0], [0.22, -6.289, 41.032]], "species": ["Ge", "Ni", "Ni", "Ge", "Ge", "Ni", "Ni", "Ge", "Ni", "Ge", "Ni", "Ni", "Ni", "Ni", "Ni", "Ni", "Ni", "Ni", "Ni", "Ni", "Ge", "Ge", "Ge", "Ni", "Ge", "Ni", "Ni", "Ni", "Ni", "Ni", "Ni", "Ga", "Ni", "Ni", "Ni", "Ni", "Ni", "Ni", "Ni", "Ga", "Ga", "Ga", "Ga", "Sb", "Sb", "Sb", "Sb", "Sb", "Ga", "Ga", "Ga", "Ga", "Ga", "Ga", "As", "As", "As", "As", "As", "As", "Ga", "Ga", "Ga", "Ga", "Ga", "Ga", "Sb", "Sb", "Sb", "Sb", "Sb", "Sb", "Ga", "Ga", "Ga", "Ga", "Ga", "Ga", "As", "As", "As", "As", "As", "As", "Ga", "Ga", "Ga", "Ga", "Ga", "Ga", "Sb", "Sb", "Sb", "Sb", "Sb", "Sb", "Ga", "Ga", "Ga", "Ga", "Ga", "Ga", "As", "As", "As", "As", "As", "As", "Ga", "Ga", "Ga", "Ga", "Ga", "Ga", "Sb", "Sb", "Sb", "Sb", "Sb", "Sb", "Ga", "Ga", "Ga", "Ga", "Ga", "Ga", "As", "As", "As", "As", "As", "As", "Ga", "Ga", "Ga", "Ga", "Ga", "Ga", "Sb", "Sb", "Sb", "Sb", "Sb", "Sb", "Ga", "Ga", "Ni", "Ni", "Ni", "Ni", "Ni", "Ni", "Ni", "Ni", "Ni", "Ni", "Ni", "Ni", "Ni", "Ge", "Ge", "Ge", "Ni", "Ni", "Ge", "Ge", "Ni", "Ni", "Ni", "Ni", "Ni", "Ni", "Ni", "Ni", "Ge", "Ni", "Ge", "Ni", "Ni", "Ge", "Ni", "Ge", "Ni", "Ni", "Ge", "Ni", "Ge", "Ge", "Ge", "Ge", "Ge", "Ni", "Ni", "Ni", "Ni", "Ni", "Ni", "Ni", "Ni", "Ni", "Ni", "Ni", "Ni", "Ni", "Ni", "Ni", "Ge", "Ge", "Ge", "Ge", "Ge", "Ni", "Ni", "Ni", "Ni", "Ni", "Ni", "Ni", "Ni", "Ni", "Ni", "Ni", "Ni", "Ni", "Ni", "Ni", "Ge", "Ge", "Ge", "Ge", "Ge", "Ni", "Ni", "Ni", "Ni", "Ni", "Ni", "Ni", "Ni", "Ni", "Ni", "Ni", "Ni", "Ni", "Ni", "Ni"], "cartesian_positions_angstrom": [[-3.569, -0.824, -14.922], [-7.736, -10.778, -14.962], [-5.616, -9.538, -14.955], [-11.917, -10.83, -14.864], [-7.725, -8.289, -14.872], [-3.56, -8.284, -14.896], [-9.814, -12.06, -14.921], [-3.576, -5.78, -14.817], [-9.803, -4.558, -14.907], [-7.724, -3.287, -14.807], [-5.632, -7.028, -14.868], [-5.67, -12.084, -14.923], [-9.835, -9.586, -14.883], [-9.809, -7.045, -14.874], [-7.759, -0.8, -14.876], [-3.56, -3.297, -14.88], [-7.726, -5.81, -14.86], [-1.475, -2.046, -14.857], [-5.648, -2.053, -14.828], [-5.662, -4.511, -14.79], [-6.309, -10.717, -13.0], [-10.49, -8.328, -12.944], [-6.323, -0.777, -12.925], [-8.29, -12.072, -12.912], [-2.149, -3.41, -12.894], [-6.296, -8.303, -12.847], [-4.197, -9.576, -12.793], [-8.437, -9.606, -12.805], [-4.214, -7.076, -12.727], [-8.376, -4.528, -12.78], [-4.324, -12.078, -12.774], [-6.31, -5.761, -12.763], [-4.125, -2.061, -12.723], [-8.404, -7.058, -12.718], [-2.118, -5.798, -12.789], [-8.513, -2.031, -12.705], [-4.232, -4.53, -12.684], [-10.46, -10.926, -12.75], [-6.299, -3.196, -12.524], [-2.133, -0.768, -12.346], [-4.916, -8.412, -10.82], [-9.008, -5.771, -10.805], [-8.922, -11.059, -10.815], [-7.673, -8.488, -10.706], [-11.87, -10.893, -10.642], [-3.481, -5.928, -10.594], [-7.787, -2.648, -10.379], [-4.817, -2.263, -10.325], [-8.522, -12.476, -8.843], [-8.277, -0.305, -8.82], [-4.194, -4.195, -8.641], [-4.219, -8.285, -8.524], [-8.356, -4.718, -8.556], [-8.321, -7.43, -8.351], [-10.433, -8.317, -7.29], [-2.096, -4.156, -7.28], [-6.282, -8.311, -7.132], [-6.258, -4.282, -7.233], [-10.467, -12.562, -7.282], [-6.308, -12.572, -7.51], [-10.441, -10.463, -5.916], [-10.467, -6.234, -5.891], [-6.273, -10.531, -5.951], [-6.244, -6.27, -5.8], [-6.262, -2.114, -5.909], [-2.09, -2.031, -5.949], [-8.351, -10.439, -4.326], [-8.351, -6.264, -4.326], [-4.176, -10.439, -4.326], [-4.176, -6.264, -4.326], [-4.176, -2.088, -4.326], [-8.351, -2.088, -4.326], [-8.351, -8.351, -2.748], [-8.351, -4.176, -2.748], [-4.176, -8.351, -2.748], [-4.176, -4.176, -2.748], [-8.351, -12.527, -2.748], [0.0, 0.0, -2.748], [-10.439, -8.351, -1.374], [-2.088, -4.176, -1.374], [-6.264, -8.351, -1.374], [-6.264, -4.176, -1.374], [-10.439, -12.527, -1.374], [-6.264, -12.527, -1.374], [-10.439, -10.439, 0.0], [-10.439, -6.264, 0.0], [-6.264, -10.439, 0.0], [-6.264, -6.264, 0.0], [-6.264, -2.088, 0.0], [-2.088, -2.088, 0.0], [-8.351, -10.439, 1.579], [-8.351, -6.264, 1.579], [-4.176, -10.439, 1.579], [-4.176, -6.264, 1.579], [-4.176, -2.088, 1.579], [-8.351, -2.088, 1.579], [-8.351, -8.351, 3.158], [-8.351, -4.176, 3.158], [-4.176, -8.351, 3.158], [-4.176, -4.176, 3.158], [-8.351, -12.527, 3.158], [0.0, 0.0, 3.158], [-10.439, -8.351, 4.531], [-2.088, -4.176, 4.531], [-6.264, -8.351, 4.531], [-6.264, -4.176, 4.531], [-10.439, -12.527, 4.531], [-6.264, -12.527, 4.531], [-10.441, -10.446, 5.882], [-10.446, -6.255, 5.908], [-6.265, -10.45, 5.884], [-6.266, -6.259, 5.902], [-6.262, -2.089, 5.929], [-2.095, -2.088, 5.943], [-8.355, -10.494, 7.439], [-4.176, -10.467, 7.439], [-8.354, -6.253, 7.476], [-4.186, -6.242, 7.488], [-8.344, -2.09, 7.528], [-4.19, -2.095, 7.552], [-8.352, -8.399, 8.958], [-4.188, -8.379, 8.981], [-12.503, -12.499, 9.084], [-8.32, -4.194, 9.103], [-8.383, -12.508, 9.121], [-4.219, -4.197, 9.14], [-10.436, -8.42, 10.305], [-6.286, -8.411, 10.32], [-6.247, -12.508, 10.442], [-2.076, -4.199, 10.473], [-10.468, -12.457, 10.536], [-6.297, -4.213, 10.579], [-10.425, -6.382, 11.677], [-2.092, -2.076, 11.8], [-6.283, -10.406, 11.79], [-10.471, -10.332, 11.93], [-6.284, -6.453, 11.875], [-6.288, -2.015, 11.968], [-4.049, -6.883, 13.311], [-8.506, -6.949, 13.427], [-4.089, -1.847, 13.474], [-8.3, -10.187, 13.483], [-4.292, -10.066, 13.518], [-8.492, -1.869, 13.57], [-7.407, -4.411, 13.921], [-4.861, -4.386, 13.942], [-4.07, -8.325, 15.435], [-8.24, -8.377, 15.494], [-4.09, -5.844, 15.726], [-8.262, -5.814, 15.74], [-4.08, -0.823, 15.777], [-8.249, -0.764, 15.795], [-10.342, -7.075, 15.781], [-4.075, -3.252, 15.854], [-8.295, -3.292, 15.816], [-1.997, -2.039, 15.803], [-8.25, -10.82, 15.837], [-4.067, -10.86, 15.826], [-6.152, -9.599, 15.826], [-6.191, -12.085, 15.907], [-2.043, -4.555, 15.9], [-6.181, -7.118, 15.932], [-10.339, -12.068, 15.924], [-6.186, -4.534, 15.957], [-10.367, -9.56, 15.938], [-6.184, -2.01, 16.031], [-11.1, -8.311, 17.862], [-4.798, -7.091, 17.863], [-6.919, -8.332, 17.869], [-8.974, -9.552, 17.877], [-8.973, -4.576, 17.856], [-2.722, -5.831, 17.885], [-2.719, -0.803, 17.904], [-4.802, -12.068, 17.9], [-8.984, -7.089, 17.824], [-2.7, -3.29, 17.923], [-4.804, -9.564, 17.846], [-6.898, -10.814, 17.93], [-6.911, -5.83, 17.912], [-4.764, -4.564, 17.883], [-4.792, -2.038, 17.967], [-8.981, -2.033, 17.892], [-11.077, -10.816, 17.938], [-6.91, -0.78, 17.966], [-8.96, -12.078, 17.899], [-6.915, -3.305, 17.963], [-11.739, -12.064, 20.006], [-7.562, -9.576, 19.984], [-3.39, -7.068, 19.966], [-7.564, -4.574, 19.982], [-3.382, -2.058, 19.992], [-5.47, -10.821, 19.957], [-3.388, -9.563, 19.959], [-5.477, -8.332, 19.932], [-9.654, -8.317, 19.926], [-7.568, -7.087, 19.948], [-9.644, -5.821, 19.914], [-5.476, -5.825, 19.937], [-3.384, -4.567, 19.957], [-5.48, -3.319, 19.973], [-1.278, -3.318, 19.939], [-7.562, -2.047, 19.996], [-1.293, -0.8, 19.953], [-5.475, -0.792, 19.987], [-7.556, -12.084, 19.975], [-9.64, -10.819, 19.956], [-6.155, -2.058, 22.039], [-6.153, -12.074, 22.042], [-10.331, -9.579, 22.023], [-6.163, -7.074, 22.012], [-1.979, -4.567, 22.003], [-8.246, -0.791, 22.046], [-10.327, -12.073, 22.04], [-4.07, -10.82, 22.039], [-8.235, -10.831, 22.036], [-6.154, -9.572, 22.036], [-8.247, -8.33, 22.022], [-4.073, -8.325, 22.023], [-10.333, -7.071, 21.997], [-4.076, -5.826, 22.012], [-8.249, -5.824, 22.004], [-6.162, -4.571, 22.027], [-8.242, -3.308, 22.025], [-4.07, -3.312, 22.022], [-1.975, -2.054, 22.002], [-4.068, -0.808, 22.042], [-4.753, -4.568, 24.042], [-8.921, -2.042, 24.061], [-8.913, -12.083, 24.081], [-4.749, -9.584, 24.1], [-8.922, -7.082, 24.057], [-6.844, -3.32, 24.101], [-4.752, -2.065, 24.107], [-6.834, -0.795, 24.108], [-2.653, -0.808, 24.096], [-4.749, -12.063, 24.129], [-6.834, -10.822, 24.134], [-11.012, -10.831, 24.101], [-8.918, -9.58, 24.093], [-10.999, -8.324, 24.082], [-6.836, -8.336, 24.113], [-4.753, -7.092, 24.086], [-6.845, -5.831, 24.085], [-2.666, -5.822, 24.065], [-8.923, -4.574, 24.058], [-2.652, -3.3, 24.052]]}}, {"contact_face": "(110)", "contact_strains_percent": [2.4, -3.5], "area_angstrom2": 104.6, "formula": "As23Ga53Ge30Ni102Sb24", "electron_barrier_eV": 0.2, "hole_barrier_eV": 0.22, "interface_energy_J_per_m2": 0.83, "rough_electron_barriers_at_the_semiconductors_upper_and_lower_faces_from_the_field_in_its_middle_eV": [0.38, 0.01], "depth_of_the_deepest_atom_whose_bonding_differs_from_the_bulks_angstrom": 4.3, "k_mesh": [4, 2, 1], "largest_force_eV_per_angstrom": 0.062, "relaxation_settled": true, "thickest_mixed_layer_angstrom": 1.2, "contact_atoms": 132, "contact_atoms_over_3.6_angstrom_from_the_semiconductors": 81, "structure_from_the_learned_potential": {"lattice_angstrom": [[4.176, 4.176, 0.0], [-12.527, 12.527, 0.0], [-2.761, 1.406, 37.367]], "species": ["Ni", "Ni", "Ni", "Ni", "Ni", "Ni", "Ni", "Ni", "Ni", "Ni", "Ni", "Ni", "Ni", "Ge", "Ni", "Ge", "Ni", "Ge", "Ni", "Ge", "Ge", "Ni", "Ge", "Ni", "Ni", "Ni", "Ni", "Ni", "Ni", "Ni", "Ni", "Ni", "Ga", "Ni", "Ga", "Ni", "Ga", "Ga", "Ga", "Ni", "Sb", "Sb", "Sb", "Ga", "Sb", "Sb", "Sb", "Ga", "Ga", "Ga", "Ga", "Ga", "Ga", "As", "As", "As", "As", "As", "As", "Ga", "Ga", "Ga", "Ga", "Ga", "Ga", "Sb", "Sb", "Sb", "Sb", "Sb", "Sb", "Ga", "Ga", "Ga", "Ga", "Ga", "Ga", "As", "As", "As", "As", "As", "As", "Ga", "Ga", "Ga", "Ga", "Ga", "Ga", "Sb", "Sb", "Sb", "Sb", "Sb", "Sb", "Ga", "Ga", "Ga", "Ga", "Ga", "Ga", "As", "As", "As", "As", "As", "As", "Ga", "Ga", "Ga", "Ga", "Ga", "Ga", "Sb", "Sb", "Sb", "Sb", "Sb", "Sb", "Ga", "Ga", "Ga", "Ga", "Ga", "Ga", "As", "As", "As", "As", "Ni", "Ga", "Ga", "As", "Ga", "Ga", "Ga", "Ni", "Ni", "Ni", "Ni", "Ni", "Ni", "Ni", "Ni", "Ni", "Ni", "Ni", "Ni", "Ge", "Ge", "Ge", "Ge", "Ge", "Ge", "Ni", "Ni", "Ni", "Ni", "Ni", "Ni", "Ni", "Ni", "Ni", "Ni", "Ni", "Ni", "Ni", "Ni", "Ni", "Ni", "Ni", "Ni", "Ge", "Ge", "Ge", "Ge", "Ge", "Ge", "Ni", "Ni", "Ni", "Ni", "Ni", "Ni", "Ni", "Ni", "Ni", "Ni", "Ni", "Ni", "Ni", "Ni", "Ni", "Ni", "Ni", "Ni", "Ge", "Ge", "Ge", "Ge", "Ge", "Ge", "Ni", "Ni", "Ni", "Ni", "Ni", "Ni", "Ni", "Ni", "Ni", "Ni", "Ni", "Ni", "Ni", "Ni", "Ni", "Ni", "Ni", "Ni", "Ge", "Ge", "Ge", "Ge", "Ge", "Ge", "Ni", "Ni", "Ni", "Ni", "Ni", "Ni"], "cartesian_positions_angstrom": [[-4.411, 7.016, -15.07], [-7.553, 10.138, -15.03], [-0.582, 8.745, -15.045], [-3.722, 11.872, -15.039], [-0.932, 6.308, -15.011], [-4.042, 9.447, -15.053], [-6.833, 15.014, -14.938], [-7.201, 12.56, -14.94], [-1.248, 3.879, -14.941], [-10.654, 13.305, -14.882], [2.618, 5.625, -14.836], [2.21, 3.203, -14.823], [-5.964, 8.564, -13.873], [0.642, 4.855, -13.774], [-2.477, 7.865, -13.841], [-2.936, 5.506, -13.812], [-5.269, 13.398, -13.753], [-2.134, 10.304, -13.798], [0.948, 7.244, -13.717], [-5.619, 10.981, -13.756], [-12.464, 12.44, -13.634], [-8.73, 14.152, -13.638], [-9.09, 11.716, -13.662], [0.245, 2.402, -13.47], [-7.537, 10.084, -12.57], [-4.431, 7.004, -12.576], [-3.978, 9.404, -12.558], [-0.983, 6.231, -12.516], [-3.716, 11.816, -12.533], [-0.609, 8.762, -12.506], [-6.717, 14.919, -12.443], [-7.131, 12.498, -12.364], [-1.489, 3.889, -12.312], [-10.619, 13.343, -12.263], [2.129, 3.23, -12.211], [2.295, 5.72, -12.147], [-5.944, 8.566, -11.499], [-2.486, 7.768, -11.417], [-5.153, 13.344, -11.225], [-8.373, 16.452, -11.109], [-8.558, 13.993, -10.83], [0.071, 2.159, -10.597], [0.368, 6.169, -10.463], [-10.26, 11.687, -10.409], [-6.909, 10.906, -10.305], [-3.624, 10.453, -10.284], [-4.748, 6.076, -10.281], [-8.433, 8.588, -8.818], [4.084, 4.093, -8.77], [0.036, 4.182, -8.736], [0.073, 8.173, -8.7], [-4.141, 8.265, -8.669], [-8.432, 12.466, -8.571], [-6.283, 12.6, -7.258], [-10.548, 12.546, -7.264], [-2.034, 8.283, -7.298], [-6.296, 8.413, -7.347], [2.08, 4.138, -7.311], [-2.036, 4.162, -7.332], [-6.26, 10.46, -5.914], [-10.446, 10.461, -5.872], [-2.083, 6.236, -5.899], [-6.265, 6.285, -5.95], [-10.444, 14.625, -5.88], [2.096, 6.258, -5.921], [-4.176, 10.439, -4.326], [-8.351, 10.439, -4.326], [0.0, 6.264, -4.326], [-4.176, 6.264, -4.326], [-8.351, 14.615, -4.326], [0.0, 2.088, -4.326], [-8.351, 8.351, -2.748], [-8.351, 12.527, -2.748], [-4.176, 4.176, -2.748], [-4.176, 8.351, -2.748], [0.0, 0.0, -2.748], [0.0, 4.176, -2.748], [-6.264, 12.527, -1.374], [-10.439, 12.527, -1.374], [-2.088, 8.351, -1.374], [-6.264, 8.351, -1.374], [2.088, 4.176, -1.374], [-2.088, 4.176, -1.374], [-6.264, 10.439, 0.0], [-10.439, 10.439, 0.0], [-2.088, 6.264, 0.0], [-6.264, 6.264, 0.0], [-10.439, 14.615, 0.0], [2.088, 6.264, 0.0], [-4.176, 10.439, 1.579], [-8.351, 10.439, 1.579], [0.0, 6.264, 1.579], [-4.176, 6.264, 1.579], [-8.351, 14.615, 1.579], [0.0, 2.088, 1.579], [-8.351, 8.351, 3.158], [-8.351, 12.527, 3.158], [-4.176, 4.176, 3.158], [-4.176, 8.351, 3.158], [0.0, 0.0, 3.158], [0.0, 4.176, 3.158], [-6.264, 12.527, 4.531], [-10.439, 12.527, 4.531], [-2.088, 8.351, 4.531], [-6.264, 8.351, 4.531], [2.088, 4.176, 4.531], [-2.088, 4.176, 4.531], [-6.215, 10.413, 5.887], [-10.437, 10.435, 5.878], [-2.083, 6.267, 5.95], [-6.339, 6.267, 5.951], [-10.508, 14.634, 5.892], [2.189, 6.263, 5.972], [-4.228, 9.916, 7.485], [0.073, 2.575, 7.54], [-8.361, 14.704, 7.434], [-4.193, 6.624, 7.532], [-8.353, 10.288, 7.459], [0.023, 6.13, 7.559], [0.168, 0.295, 8.806], [-8.411, 12.51, 8.9], [-4.425, 12.163, 8.858], [0.011, 8.393, 9.03], [-4.352, 6.654, 10.26], [0.119, 5.66, 10.25], [-6.454, 12.266, 10.34], [-10.372, 12.726, 10.35], [-6.822, 7.282, 10.426], [2.57, 4.977, 10.435], [-2.115, 6.143, 11.096], [-2.48, 3.734, 11.087], [-1.701, 8.544, 11.074], [-5.184, 9.322, 11.19], [0.961, 2.99, 11.206], [-8.723, 9.994, 11.256], [-8.043, 14.873, 11.276], [-6.692, 10.865, 12.195], [-10.032, 13.995, 12.278], [-3.678, 7.77, 12.284], [-0.99, 2.137, 12.274], [-3.242, 10.182, 12.266], [-0.572, 4.561, 12.318], [-0.18, 7.01, 12.354], [-4.028, 5.308, 12.377], [-10.26, 11.543, 12.349], [-7.128, 8.462, 12.382], [-6.51, 13.325, 12.383], [2.927, 3.857, 12.424], [-2.101, 6.155, 13.601], [-8.388, 12.429, 13.581], [-11.898, 13.117, 13.597], [-4.859, 11.753, 13.574], [1.33, 5.448, 13.609], [-5.546, 6.851, 13.602], [-1.739, 8.596, 13.595], [-2.484, 3.709, 13.618], [-5.181, 9.304, 13.598], [-8.697, 10.014, 13.649], [0.951, 3.018, 13.64], [-8.065, 14.849, 13.68], [-6.77, 10.883, 14.791], [-9.995, 13.979, 14.838], [-10.308, 11.558, 14.846], [-0.938, 2.139, 14.858], [-3.293, 10.178, 14.826], [-0.205, 7.027, 14.884], [-0.576, 4.588, 14.868], [-3.639, 7.721, 14.844], [-4.008, 5.281, 14.883], [-6.459, 13.302, 14.852], [-7.122, 8.441, 14.857], [2.888, 3.881, 14.894], [0.982, 3.019, 16.152], [-8.058, 14.856, 16.142], [-2.462, 3.714, 16.148], [-5.212, 9.297, 16.102], [-1.743, 8.594, 16.126], [-8.716, 9.994, 16.112], [1.344, 5.453, 16.125], [-11.892, 13.112, 16.108], [-2.1, 6.156, 16.134], [-4.878, 11.734, 16.07], [-5.563, 6.863, 16.092], [-8.388, 12.424, 16.071], [-9.976, 13.986, 17.365], [2.903, 3.9, 17.398], [-6.478, 13.291, 17.341], [-10.309, 11.556, 17.347], [-0.922, 2.151, 17.397], [-0.551, 4.59, 17.404], [-3.654, 7.724, 17.362], [-3.302, 10.161, 17.338], [-0.186, 7.022, 17.41], [-4.008, 5.288, 17.387], [-7.146, 8.42, 17.338], [-6.803, 10.858, 17.313], [-11.882, 13.121, 18.641], [-8.396, 12.426, 18.594], [1.358, 5.462, 18.676], [-5.569, 6.851, 18.601], [-2.089, 6.156, 18.651], [-4.895, 11.727, 18.576], [0.995, 3.022, 18.66], [-8.057, 14.859, 18.619], [-2.452, 3.723, 18.674], [-5.231, 9.292, 18.58], [-1.74, 8.592, 18.637], [-8.733, 9.991, 18.578], [-10.316, 11.562, 19.848], [-9.97, 13.994, 19.896], [-6.817, 10.862, 19.818], [-6.483, 13.295, 19.837], [2.91, 3.904, 19.914], [-0.913, 2.162, 19.942], [-3.997, 5.29, 19.896], [-3.658, 7.722, 19.868], [-0.538, 4.592, 19.946], [-0.175, 7.034, 19.951], [-3.32, 10.162, 19.834], [-7.156, 8.418, 19.821], [-8.053, 14.854, 21.119], [-8.74, 9.99, 21.044], [1.013, 3.028, 21.189], [-1.742, 8.59, 21.139], [-2.441, 3.727, 21.22], [-5.245, 9.288, 21.046], [-11.877, 13.126, 21.173], [-8.396, 12.418, 21.106], [1.361, 5.462, 21.235], [-5.586, 6.839, 21.095], [-2.082, 6.157, 21.179], [-4.903, 11.727, 21.074]]}, "structure_relaxed_in_r2scan": {"lattice_angstrom": [[4.176, 4.176, 0.0], [-12.527, 12.527, 0.0], [-2.761, 1.411, 37.362]], "species": ["Ni", "Ni", "Ni", "Ni", "Ni", "Ni", "Ni", "Ni", "Ni", "Ni", "Ni", "Ni", "Ni", "Ge", "Ni", "Ge", "Ni", "Ge", "Ni", "Ge", "Ge", "Ni", "Ge", "Ni", "Ni", "Ni", "Ni", "Ni", "Ni", "Ni", "Ni", "Ni", "Ga", "Ni", "Ga", "Ni", "Ga", "Ga", "Ga", "Ni", "Sb", "Sb", "Sb", "Ga", "Sb", "Sb", "Sb", "Ga", "Ga", "Ga", "Ga", "Ga", "Ga", "As", "As", "As", "As", "As", "As", "Ga", "Ga", "Ga", "Ga", "Ga", "Ga", "Sb", "Sb", "Sb", "Sb", "Sb", "Sb", "Ga", "Ga", "Ga", "Ga", "Ga", "Ga", "As", "As", "As", "As", "As", "As", "Ga", "Ga", "Ga", "Ga", "Ga", "Ga", "Sb", "Sb", "Sb", "Sb", "Sb", "Sb", "Ga", "Ga", "Ga", "Ga", "Ga", "Ga", "As", "As", "As", "As", "As", "As", "Ga", "Ga", "Ga", "Ga", "Ga", "Ga", "Sb", "Sb", "Sb", "Sb", "Sb", "Sb", "Ga", "Ga", "Ga", "Ga", "Ga", "Ga", "As", "As", "As", "As", "Ni", "Ga", "Ga", "As", "Ga", "Ga", "Ga", "Ni", "Ni", "Ni", "Ni", "Ni", "Ni", "Ni", "Ni", "Ni", "Ni", "Ni", "Ni", "Ge", "Ge", "Ge", "Ge", "Ge", "Ge", "Ni", "Ni", "Ni", "Ni", "Ni", "Ni", "Ni", "Ni", "Ni", "Ni", "Ni", "Ni", "Ni", "Ni", "Ni", "Ni", "Ni", "Ni", "Ge", "Ge", "Ge", "Ge", "Ge", "Ge", "Ni", "Ni", "Ni", "Ni", "Ni", "Ni", "Ni", "Ni", "Ni", "Ni", "Ni", "Ni", "Ni", "Ni", "Ni", "Ni", "Ni", "Ni", "Ge", "Ge", "Ge", "Ge", "Ge", "Ge", "Ni", "Ni", "Ni", "Ni", "Ni", "Ni", "Ni", "Ni", "Ni", "Ni", "Ni", "Ni", "Ni", "Ni", "Ni", "Ni", "Ni", "Ni", "Ge", "Ge", "Ge", "Ge", "Ge", "Ge", "Ni", "Ni", "Ni", "Ni", "Ni", "Ni"], "cartesian_positions_angstrom": [[-4.417, 7.014, -15.081], [-7.537, 10.13, -15.047], [-0.574, 8.745, -15.052], [-3.721, 11.865, -15.04], [-0.936, 6.302, -15.01], [-4.039, 9.44, -15.07], [-6.837, 15.016, -14.947], [-7.206, 12.558, -14.948], [-1.239, 3.874, -14.942], [-10.653, 13.306, -14.885], [2.632, 5.621, -14.847], [2.229, 3.198, -14.821], [-5.964, 8.573, -13.874], [0.653, 4.87, -13.773], [-2.475, 7.873, -13.854], [-2.921, 5.512, -13.812], [-5.28, 13.402, -13.774], [-2.139, 10.309, -13.787], [0.956, 7.246, -13.721], [-5.63, 10.99, -13.747], [-12.458, 12.448, -13.607], [-8.718, 14.133, -13.627], [-9.082, 11.721, -13.67], [0.251, 2.428, -13.455], [-7.555, 10.095, -12.601], [-4.423, 7.007, -12.605], [-3.998, 9.416, -12.585], [-0.971, 6.251, -12.505], [-3.738, 11.83, -12.539], [-0.597, 8.767, -12.522], [-6.716, 14.919, -12.462], [-7.109, 12.491, -12.322], [-1.479, 3.897, -12.29], [-10.606, 13.361, -12.256], [2.122, 3.246, -12.183], [2.31, 5.736, -12.126], [-5.952, 8.563, -11.502], [-2.487, 7.804, -11.438], [-5.143, 13.371, -11.207], [-8.391, 16.482, -11.105], [-8.553, 14.03, -10.805], [0.059, 2.177, -10.569], [0.377, 6.136, -10.452], [-10.261, 11.741, -10.454], [-7.017, 10.872, -10.291], [-3.629, 10.432, -10.28], [-4.765, 6.1, -10.276], [-8.418, 8.579, -8.81], [4.107, 4.074, -8.763], [0.06, 4.157, -8.704], [0.068, 8.175, -8.721], [-4.166, 8.273, -8.642], [-8.437, 12.537, -8.557], [-6.286, 12.589, -7.262], [-10.543, 12.536, -7.242], [-2.032, 8.271, -7.3], [-6.302, 8.396, -7.311], [2.098, 4.135, -7.293], [-2.038, 4.154, -7.329], [-6.264, 10.46, -5.907], [-10.444, 10.454, -5.87], [-2.08, 6.224, -5.9], [-6.262, 6.263, -5.944], [-10.444, 14.622, -5.875], [2.096, 6.256, -5.92], [-4.176, 10.439, -4.326], [-8.351, 10.439, -4.326], [0.0, 6.264, -4.326], [-4.176, 6.264, -4.326], [-8.351, 14.615, -4.326], [0.0, 2.088, -4.326], [-8.351, 8.351, -2.748], [-8.351, 12.527, -2.748], [-4.176, 4.176, -2.748], [-4.176, 8.351, -2.748], [0.0, 0.0, -2.748], [0.0, 4.176, -2.748], [-6.264, 12.527, -1.374], [-10.439, 12.527, -1.374], [-2.088, 8.351, -1.374], [-6.264, 8.351, -1.374], [2.088, 4.176, -1.374], [-2.088, 4.176, -1.374], [-6.264, 10.439, 0.0], [-10.439, 10.439, 0.0], [-2.088, 6.264, 0.0], [-6.264, 6.264, 0.0], [-10.439, 14.615, 0.0], [2.088, 6.264, 0.0], [-4.176, 10.439, 1.579], [-8.351, 10.439, 1.579], [0.0, 6.264, 1.579], [-4.176, 6.264, 1.579], [-8.351, 14.615, 1.579], [0.0, 2.088, 1.579], [-8.351, 8.351, 3.158], [-8.351, 12.527, 3.158], [-4.176, 4.176, 3.158], [-4.176, 8.351, 3.158], [0.0, 0.0, 3.158], [0.0, 4.176, 3.158], [-6.264, 12.527, 4.531], [-10.439, 12.527, 4.531], [-2.088, 8.351, 4.531], [-6.264, 8.351, 4.531], [2.088, 4.176, 4.531], [-2.088, 4.176, 4.531], [-6.222, 10.408, 5.882], [-10.438, 10.434, 5.883], [-2.09, 6.266, 5.958], [-6.332, 6.267, 5.952], [-10.502, 14.639, 5.89], [2.185, 6.263, 5.974], [-4.234, 9.945, 7.485], [0.077, 2.552, 7.55], [-8.361, 14.693, 7.435], [-4.199, 6.637, 7.547], [-8.353, 10.285, 7.454], [0.02, 6.1, 7.563], [0.18, 0.265, 8.814], [-8.409, 12.497, 8.893], [-4.435, 12.184, 8.867], [0.032, 8.375, 9.041], [-4.364, 6.651, 10.255], [0.128, 5.641, 10.246], [-6.459, 12.267, 10.349], [-10.358, 12.715, 10.354], [-6.834, 7.31, 10.432], [2.608, 4.994, 10.447], [-2.112, 6.154, 11.06], [-2.48, 3.751, 11.067], [-1.701, 8.536, 11.065], [-5.18, 9.358, 11.18], [0.96, 2.985, 11.201], [-8.732, 10.004, 11.242], [-8.034, 14.893, 11.265], [-6.718, 10.888, 12.206], [-10.013, 13.999, 12.263], [-3.672, 7.78, 12.269], [-0.969, 2.124, 12.281], [-3.239, 10.196, 12.265], [-0.57, 4.551, 12.303], [-0.173, 6.996, 12.338], [-4.03, 5.315, 12.357], [-10.256, 11.55, 12.366], [-7.141, 8.496, 12.389], [-6.513, 13.339, 12.395], [2.922, 3.855, 12.433], [-2.104, 6.161, 13.57], [-8.383, 12.432, 13.588], [-11.899, 13.125, 13.594], [-4.849, 11.749, 13.563], [1.323, 5.453, 13.592], [-5.538, 6.865, 13.589], [-1.722, 8.595, 13.584], [-2.492, 3.721, 13.604], [-5.176, 9.313, 13.596], [-8.693, 10.01, 13.647], [0.943, 3.021, 13.652], [-8.071, 14.857, 13.674], [-6.761, 10.883, 14.785], [-9.998, 13.98, 14.828], [-10.31, 11.556, 14.848], [-0.96, 2.147, 14.858], [-3.271, 10.178, 14.819], [-0.212, 7.031, 14.873], [-0.578, 4.6, 14.856], [-3.638, 7.725, 14.833], [-3.996, 5.291, 14.872], [-6.46, 13.308, 14.858], [-7.125, 8.442, 14.868], [2.883, 3.882, 14.897], [0.975, 3.023, 16.146], [-8.063, 14.86, 16.133], [-2.469, 3.718, 16.132], [-5.208, 9.297, 16.085], [-1.736, 8.598, 16.109], [-8.714, 9.992, 16.102], [1.334, 5.455, 16.123], [-11.898, 13.12, 16.104], [-2.099, 6.159, 16.119], [-4.877, 11.732, 16.07], [-5.553, 6.866, 16.09], [-8.389, 12.424, 16.07], [-9.975, 13.984, 17.352], [2.898, 3.897, 17.389], [-6.477, 13.291, 17.335], [-10.314, 11.556, 17.338], [-0.925, 2.15, 17.391], [-0.56, 4.589, 17.391], [-3.644, 7.725, 17.362], [-3.302, 10.161, 17.322], [-0.186, 7.023, 17.402], [-4.006, 5.29, 17.379], [-7.14, 8.418, 17.339], [-6.806, 10.858, 17.3], [-11.889, 13.122, 18.635], [-8.397, 12.428, 18.591], [1.353, 5.464, 18.673], [-5.564, 6.854, 18.595], [-2.088, 6.156, 18.641], [-4.891, 11.729, 18.566], [0.989, 3.022, 18.654], [-8.059, 14.858, 18.614], [-2.454, 3.723, 18.668], [-5.23, 9.294, 18.569], [-1.737, 8.595, 18.63], [-8.73, 9.993, 18.568], [-10.318, 11.565, 19.834], [-9.972, 13.994, 19.886], [-6.814, 10.865, 19.803], [-6.476, 13.296, 19.828], [2.904, 3.904, 19.9], [-0.914, 2.162, 19.941], [-3.998, 5.293, 19.892], [-3.65, 7.726, 19.87], [-0.54, 4.588, 19.939], [-0.176, 7.038, 19.944], [-3.321, 10.164, 19.82], [-7.154, 8.419, 19.817], [-8.055, 14.859, 21.122], [-8.743, 9.994, 21.038], [1.018, 3.033, 21.193], [-1.738, 8.592, 21.146], [-2.436, 3.736, 21.22], [-5.243, 9.292, 21.037], [-11.882, 13.125, 21.161], [-8.387, 12.423, 21.091], [1.361, 5.471, 21.226], [-5.587, 6.841, 21.086], [-2.08, 6.156, 21.169], [-4.902, 11.728, 21.065]]}}, {"contact_face": "(110)", "contact_strains_percent": [2.4, -3.5], "area_angstrom2": 104.6, "formula": "As24Ga52Ge30Ni92Sb24", "electron_barrier_eV": 0.21, "hole_barrier_eV": 0.2, "interface_energy_J_per_m2": 0.94, "rough_electron_barriers_at_the_semiconductors_upper_and_lower_faces_from_the_field_in_its_middle_eV": [0.37, 0.06], "depth_of_the_deepest_atom_whose_bonding_differs_from_the_bulks_angstrom": 4.2, "k_mesh": [4, 2, 1], "largest_force_eV_per_angstrom": 0.06, "relaxation_settled": true, "thickest_mixed_layer_angstrom": 1.1, "contact_atoms": 122, "contact_atoms_over_3.6_angstrom_from_the_semiconductors": 70, "structure_from_the_learned_potential": {"lattice_angstrom": [[8.351, 0.0, 0.0], [0.0, 12.527, 0.0], [1.443, 3.297, 36.983]], "species": ["Ge", "Ni", "Ge", "Ni", "Ni", "Ni", "Ni", "Ge", "Ni", "Ge", "Ge", "Ge", "Ni", "Ni", "Ni", "Ni", "Ni", "Ni", "Ni", "Ni", "Ni", "Ni", "Ni", "Ni", "Ge", "Ge", "Ge", "Ge", "Ge", "Ge", "Ga", "Ni", "Ni", "Ni", "Ga", "Ga", "Ni", "Ga", "Ni", "Ni", "Ga", "Sb", "Sb", "Sb", "Sb", "Sb", "Sb", "Ga", "Ga", "Ga", "Ga", "Ga", "Ga", "As", "As", "As", "As", "As", "As", "Ga", "Ga", "Ga", "Ga", "Ga", "Ga", "Sb", "Sb", "Sb", "Sb", "Sb", "Sb", "Ga", "Ga", "Ga", "Ga", "Ga", "Ga", "As", "As", "As", "As", "As", "As", "Ga", "Ga", "Ga", "Ga", "Ga", "Ga", "Sb", "Sb", "Sb", "Sb", "Sb", "Sb", "Ga", "Ga", "Ga", "Ga", "Ga", "Ga", "As", "As", "As", "As", "As", "As", "Ga", "Ga", "Ga", "Ga", "Ga", "Ga", "Sb", "Sb", "Sb", "Sb", "Sb", "Sb", "Ga", "Ga", "Ga", "Ga", "Ga", "Ga", "As", "As", "As", "Ga", "As", "Ni", "Ni", "As", "Ga", "As", "Ga", "Ga", "Ga", "Ni", "Ni", "Ni", "Ni", "Ni", "Ni", "Ni", "Ni", "Ni", "Ni", "Ni", "Ni", "Ge", "Ge", "Ge", "Ni", "Ni", "Ge", "Ni", "Ge", "Ni", "Ni", "Ge", "Ni", "Ni", "Ni", "Ni", "Ni", "Ni", "Ni", "Ni", "Ni", "Ni", "Ni", "Ni", "Ni", "Ni", "Ni", "Ni", "Ni", "Ni", "Ni", "Ge", "Ge", "Ge", "Ge", "Ge", "Ge", "Ni", "Ni", "Ni", "Ni", "Ni", "Ni", "Ni", "Ni", "Ni", "Ni", "Ni", "Ni", "Ni", "Ni", "Ni", "Ni", "Ni", "Ni", "Ge", "Ge", "Ge", "Ge", "Ge", "Ge", "Ni", "Ni", "Ni", "Ni", "Ni", "Ni", "Ni", "Ni", "Ni", "Ni", "Ni", "Ni"], "cartesian_positions_angstrom": [[5.963, 3.366, -15.688], [7.334, 5.433, -15.623], [5.955, 9.597, -15.612], [4.512, 1.21, -15.637], [1.757, 9.628, -15.591], [7.363, 11.75, -15.598], [4.568, 7.527, -15.58], [3.21, 5.411, -15.553], [1.793, 3.356, -15.554], [0.415, 7.559, -15.535], [3.157, 11.698, -15.569], [0.369, 1.284, -15.526], [5.292, 11.631, -14.378], [6.598, 1.39, -14.346], [6.701, 7.55, -14.329], [3.884, 9.6, -14.305], [1.173, 5.446, -14.297], [3.979, 3.253, -14.316], [1.1, 11.718, -14.249], [7.948, 9.748, -14.238], [8.017, 3.452, -14.242], [2.506, 7.53, -14.203], [2.422, 1.27, -14.21], [5.178, 5.486, -14.118], [7.466, 5.51, -13.266], [4.511, 0.972, -13.222], [4.601, 7.664, -13.174], [1.721, 9.593, -13.185], [1.861, 3.403, -13.131], [7.382, 11.967, -13.13], [5.918, 3.466, -12.854], [0.391, 7.546, -12.83], [0.284, 1.496, -12.831], [3.147, 11.506, -12.765], [5.174, 10.335, -12.34], [2.223, 6.157, -12.143], [3.752, 4.319, -12.056], [7.292, 9.181, -11.943], [6.339, 6.886, -11.838], [6.319, 1.426, -11.826], [2.215, 0.897, -11.667], [4.344, 2.081, -10.347], [4.411, 6.237, -10.373], [8.349, 6.465, -10.347], [8.238, 1.944, -10.327], [3.332, 10.603, -10.268], [0.394, 10.441, -10.021], [0.059, 4.192, -8.881], [4.02, 8.37, -8.792], [4.289, 4.178, -8.675], [4.099, 0.045, -8.629], [8.316, 0.03, -8.543], [0.035, 8.361, -8.514], [6.204, -0.034, -7.267], [6.371, 4.176, -7.338], [6.183, 8.379, -7.364], [2.06, 12.591, -7.201], [2.12, 4.186, -7.398], [2.1, 8.316, -7.197], [6.25, 10.41, -5.908], [6.267, 2.093, -5.92], [6.259, 6.281, -5.945], [2.092, 10.457, -5.883], [2.087, 2.158, -5.9], [2.098, 6.212, -5.901], [0.0, 10.439, -4.326], [8.351, 2.088, -4.326], [0.0, 6.264, -4.326], [4.176, 10.439, -4.326], [4.176, 2.088, -4.326], [4.176, 6.264, -4.326], [0.0, 0.0, -2.748], [8.351, 4.176, -2.748], [8.351, 8.351, -2.748], [4.176, 12.527, -2.748], [4.176, 4.176, -2.748], [4.176, 8.351, -2.748], [6.264, 0.0, -1.374], [6.264, 4.176, -1.374], [6.264, 8.351, -1.374], [2.088, 12.527, -1.374], [2.088, 4.176, -1.374], [2.088, 8.351, -1.374], [6.264, 10.439, 0.0], [6.264, 2.088, 0.0], [6.264, 6.264, 0.0], [2.088, 10.439, 0.0], [2.088, 2.088, 0.0], [2.088, 6.264, 0.0], [0.0, 10.439, 1.579], [8.351, 2.088, 1.579], [0.0, 6.264, 1.579], [4.176, 10.439, 1.579], [4.176, 2.088, 1.579], [4.176, 6.264, 1.579], [0.0, 0.0, 3.158], [8.351, 4.176, 3.158], [8.351, 8.351, 3.158], [4.176, 12.527, 3.158], [4.176, 4.176, 3.158], [4.176, 8.351, 3.158], [6.264, 0.0, 4.531], [6.264, 4.176, 4.531], [6.264, 8.351, 4.531], [2.088, 12.527, 4.531], [2.088, 4.176, 4.531], [2.088, 8.351, 4.531], [6.215, 10.452, 5.923], [6.136, 2.099, 5.889], [6.239, 6.247, 5.942], [2.028, 10.436, 5.852], [2.243, 2.078, 5.886], [2.179, 6.247, 5.992], [0.021, 2.097, 7.234], [4.184, 2.475, 7.612], [0.023, 6.14, 7.508], [4.055, 10.509, 7.471], [8.316, 10.432, 7.516], [4.283, 6.11, 7.742], [3.837, 0.226, 8.874], [3.903, 8.378, 9.025], [8.133, 0.174, 8.956], [0.45, 3.972, 9.037], [8.057, 8.212, 9.065], [5.015, 5.306, 10.448], [1.787, 8.255, 10.411], [1.589, 1.415, 10.471], [5.265, 11.652, 10.653], [7.224, 9.873, 10.734], [6.928, 3.728, 10.596], [3.315, 0.234, 11.241], [3.194, 6.599, 11.304], [1.783, 4.677, 11.263], [7.342, 6.75, 11.363], [4.699, 8.639, 11.444], [7.463, 0.4, 11.381], [4.612, 2.401, 11.434], [1.818, 10.783, 11.437], [2.393, 2.588, 12.363], [4.072, 10.701, 12.507], [1.084, 6.694, 12.501], [3.896, 4.522, 12.5], [8.04, 4.626, 12.482], [5.281, 6.647, 12.592], [6.755, 2.469, 12.559], [2.534, 8.729, 12.596], [1.187, 0.391, 12.595], [5.379, 0.365, 12.626], [6.664, 8.725, 12.726], [8.104, 10.854, 12.676], [0.436, 8.744, 13.838], [3.257, 0.376, 13.82], [5.975, 4.566, 13.811], [1.78, 4.571, 13.795], [7.39, 6.649, 13.857], [0.438, 2.476, 13.826], [4.582, 2.484, 13.835], [3.198, 6.633, 13.86], [1.887, 10.825, 13.875], [7.442, 0.41, 13.884], [6.043, 10.838, 13.93], [4.586, 8.726, 13.953], [2.508, 2.467, 15.041], [1.124, 6.654, 15.081], [3.88, 4.565, 15.072], [3.942, 10.845, 15.116], [8.07, 4.561, 15.07], [6.685, 2.495, 15.077], [2.499, 8.751, 15.128], [5.308, 6.632, 15.114], [5.32, 0.411, 15.122], [1.17, 0.373, 15.116], [6.703, 8.731, 15.179], [8.133, 10.818, 15.15], [5.982, 4.555, 16.333], [6.023, 10.841, 16.389], [3.213, 6.652, 16.355], [0.432, 2.474, 16.328], [3.233, 0.398, 16.366], [0.437, 8.725, 16.381], [4.6, 2.484, 16.366], [4.609, 8.739, 16.405], [1.811, 4.56, 16.344], [7.412, 0.393, 16.376], [1.854, 10.826, 16.405], [7.395, 6.641, 16.372], [5.312, 0.393, 17.635], [5.305, 6.652, 17.622], [2.518, 2.484, 17.6], [8.11, 10.823, 17.649], [2.529, 8.735, 17.644], [8.074, 4.561, 17.602], [6.697, 2.471, 17.6], [6.7, 8.75, 17.664], [3.901, 4.567, 17.612], [1.138, 0.393, 17.633], [3.932, 10.828, 17.647], [1.135, 6.639, 17.616], [4.606, 2.486, 18.884], [4.613, 8.74, 18.918], [1.81, 4.552, 18.872], [7.399, 0.382, 18.89], [1.846, 10.834, 18.913], [7.402, 6.659, 18.87], [3.219, 0.396, 18.87], [3.22, 6.645, 18.87], [0.44, 2.478, 18.859], [6.011, 10.832, 18.894], [0.448, 8.738, 18.876], [5.988, 4.555, 18.853], [3.918, 10.82, 20.188], [3.866, 4.57, 20.155], [1.129, 0.398, 20.161], [6.689, 8.737, 20.185], [1.161, 6.629, 20.148], [6.71, 2.46, 20.11], [5.297, 0.392, 20.146], [5.299, 6.63, 20.135], [2.524, 2.48, 20.144], [8.11, 10.823, 20.157], [2.535, 8.736, 20.166], [8.078, 4.568, 20.129]]}, "structure_relaxed_in_r2scan": {"lattice_angstrom": [[8.351, 0.0, 0.0], [0.0, 12.527, 0.0], [1.438, 3.295, 36.989]], "species": ["Ge", "Ni", "Ge", "Ni", "Ni", "Ni", "Ni", "Ge", "Ni", "Ge", "Ge", "Ge", "Ni", "Ni", "Ni", "Ni", "Ni", "Ni", "Ni", "Ni", "Ni", "Ni", "Ni", "Ni", "Ge", "Ge", "Ge", "Ge", "Ge", "Ge", "Ga", "Ni", "Ni", "Ni", "Ga", "Ga", "Ni", "Ga", "Ni", "Ni", "Ga", "Sb", "Sb", "Sb", "Sb", "Sb", "Sb", "Ga", "Ga", "Ga", "Ga", "Ga", "Ga", "As", "As", "As", "As", "As", "As", "Ga", "Ga", "Ga", "Ga", "Ga", "Ga", "Sb", "Sb", "Sb", "Sb", "Sb", "Sb", "Ga", "Ga", "Ga", "Ga", "Ga", "Ga", "As", "As", "As", "As", "As", "As", "Ga", "Ga", "Ga", "Ga", "Ga", "Ga", "Sb", "Sb", "Sb", "Sb", "Sb", "Sb", "Ga", "Ga", "Ga", "Ga", "Ga", "Ga", "As", "As", "As", "As", "As", "As", "Ga", "Ga", "Ga", "Ga", "Ga", "Ga", "Sb", "Sb", "Sb", "Sb", "Sb", "Sb", "Ga", "Ga", "Ga", "Ga", "Ga", "Ga", "As", "As", "As", "Ga", "As", "Ni", "Ni", "As", "Ga", "As", "Ga", "Ga", "Ga", "Ni", "Ni", "Ni", "Ni", "Ni", "Ni", "Ni", "Ni", "Ni", "Ni", "Ni", "Ni", "Ge", "Ge", "Ge", "Ni", "Ni", "Ge", "Ni", "Ge", "Ni", "Ni", "Ge", "Ni", "Ni", "Ni", "Ni", "Ni", "Ni", "Ni", "Ni", "Ni", "Ni", "Ni", "Ni", "Ni", "Ni", "Ni", "Ni", "Ni", "Ni", "Ni", "Ge", "Ge", "Ge", "Ge", "Ge", "Ge", "Ni", "Ni", "Ni", "Ni", "Ni", "Ni", "Ni", "Ni", "Ni", "Ni", "Ni", "Ni", "Ni", "Ni", "Ni", "Ni", "Ni", "Ni", "Ge", "Ge", "Ge", "Ge", "Ge", "Ge", "Ni", "Ni", "Ni", "Ni", "Ni", "Ni", "Ni", "Ni", "Ni", "Ni", "Ni", "Ni"], "cartesian_positions_angstrom": [[5.963, 3.371, -15.702], [7.334, 5.422, -15.631], [5.968, 9.588, -15.626], [4.515, 1.21, -15.636], [1.778, 9.629, -15.608], [7.368, 11.73, -15.582], [4.564, 7.529, -15.575], [3.21, 5.408, -15.568], [1.793, 3.368, -15.558], [0.42, 7.557, -15.549], [3.156, 11.697, -15.574], [0.379, 1.29, -15.531], [5.29, 11.652, -14.356], [6.607, 1.382, -14.353], [6.704, 7.537, -14.35], [3.904, 9.613, -14.32], [1.16, 5.464, -14.318], [3.966, 3.257, -14.341], [1.103, 11.719, -14.25], [7.988, 9.708, -14.266], [8.022, 3.442, -14.257], [2.522, 7.543, -14.184], [2.43, 1.272, -14.208], [5.199, 5.484, -14.155], [7.463, 5.516, -13.267], [4.525, 1.001, -13.219], [4.63, 7.656, -13.174], [1.747, 9.611, -13.206], [1.873, 3.42, -13.141], [7.384, 11.964, -13.146], [5.918, 3.465, -12.875], [0.394, 7.568, -12.852], [0.279, 1.505, -12.84], [3.144, 11.537, -12.77], [5.13, 10.33, -12.328], [2.223, 6.146, -12.158], [3.778, 4.318, -12.071], [7.286, 9.217, -11.982], [6.376, 6.919, -11.816], [6.318, 1.436, -11.816], [2.195, 0.912, -11.657], [4.334, 2.065, -10.345], [4.421, 6.253, -10.394], [8.387, 6.444, -10.339], [8.234, 1.925, -10.303], [3.288, 10.602, -10.262], [0.376, 10.44, -10.02], [0.066, 4.179, -8.889], [4.0, 8.366, -8.783], [4.282, 4.186, -8.693], [4.087, 0.05, -8.614], [8.319, 0.029, -8.521], [0.016, 8.346, -8.505], [6.196, -0.052, -7.256], [6.372, 4.166, -7.348], [6.164, 8.368, -7.354], [2.056, 12.589, -7.179], [2.119, 4.186, -7.397], [2.087, 8.312, -7.181], [6.249, 10.398, -5.9], [6.264, 2.086, -5.925], [6.255, 6.266, -5.946], [2.093, 10.454, -5.878], [2.088, 2.166, -5.893], [2.099, 6.199, -5.896], [0.0, 10.439, -4.326], [8.351, 2.088, -4.326], [0.0, 6.264, -4.326], [4.176, 10.439, -4.326], [4.176, 2.088, -4.326], [4.176, 6.264, -4.326], [0.0, 0.0, -2.748], [8.351, 4.176, -2.748], [8.351, 8.351, -2.748], [4.176, 12.527, -2.748], [4.176, 4.176, -2.748], [4.176, 8.351, -2.748], [6.264, 0.0, -1.374], [6.264, 4.176, -1.374], [6.264, 8.351, -1.374], [2.088, 12.527, -1.374], [2.088, 4.176, -1.374], [2.088, 8.351, -1.374], [6.264, 10.439, 0.0], [6.264, 2.088, 0.0], [6.264, 6.264, 0.0], [2.088, 10.439, 0.0], [2.088, 2.088, 0.0], [2.088, 6.264, 0.0], [0.0, 10.439, 1.579], [8.351, 2.088, 1.579], [0.0, 6.264, 1.579], [4.176, 10.439, 1.579], [4.176, 2.088, 1.579], [4.176, 6.264, 1.579], [0.0, 0.0, 3.158], [8.351, 4.176, 3.158], [8.351, 8.351, 3.158], [4.176, 12.527, 3.158], [4.176, 4.176, 3.158], [4.176, 8.351, 3.158], [6.264, 0.0, 4.531], [6.264, 4.176, 4.531], [6.264, 8.351, 4.531], [2.088, 12.527, 4.531], [2.088, 4.176, 4.531], [2.088, 8.351, 4.531], [6.218, 10.456, 5.918], [6.121, 2.103, 5.894], [6.242, 6.242, 5.957], [2.029, 10.44, 5.844], [2.248, 2.078, 5.878], [2.185, 6.251, 6.011], [0.024, 2.118, 7.218], [4.173, 2.497, 7.618], [0.028, 6.144, 7.528], [4.053, 10.54, 7.454], [8.326, 10.442, 7.498], [4.304, 6.125, 7.781], [3.83, 0.238, 8.86], [3.907, 8.423, 9.006], [8.072, 0.18, 8.907], [0.509, 3.963, 9.046], [8.039, 8.252, 9.02], [5.035, 5.28, 10.447], [1.787, 8.216, 10.402], [1.559, 1.436, 10.48], [5.3, 11.658, 10.626], [7.163, 9.798, 10.756], [6.969, 3.713, 10.611], [3.304, 0.229, 11.207], [3.182, 6.554, 11.322], [1.79, 4.639, 11.251], [7.326, 6.745, 11.374], [4.684, 8.645, 11.444], [7.47, 0.434, 11.357], [4.59, 2.369, 11.457], [1.832, 10.781, 11.464], [2.393, 2.572, 12.386], [4.059, 10.725, 12.515], [1.071, 6.723, 12.477], [3.908, 4.497, 12.491], [8.078, 4.619, 12.471], [5.274, 6.646, 12.583], [6.738, 2.468, 12.56], [2.557, 8.72, 12.579], [1.18, 0.379, 12.601], [5.374, 0.354, 12.628], [6.668, 8.699, 12.76], [8.091, 10.856, 12.639], [0.438, 8.745, 13.833], [3.25, 0.373, 13.818], [5.986, 4.556, 13.809], [1.79, 4.58, 13.789], [7.386, 6.625, 13.864], [0.432, 2.47, 13.837], [4.579, 2.473, 13.857], [3.195, 6.626, 13.866], [1.879, 10.807, 13.893], [7.436, 0.404, 13.874], [6.033, 10.827, 13.94], [4.588, 8.736, 13.948], [2.497, 2.464, 15.052], [1.126, 6.644, 15.078], [3.884, 4.556, 15.064], [3.935, 10.84, 15.128], [8.075, 4.546, 15.074], [6.692, 2.483, 15.089], [2.495, 8.736, 15.127], [5.294, 6.632, 15.099], [5.318, 0.402, 15.121], [1.168, 0.363, 15.124], [6.698, 8.721, 15.193], [8.118, 10.81, 15.134], [5.979, 4.556, 16.334], [6.017, 10.841, 16.403], [3.211, 6.642, 16.36], [0.433, 2.465, 16.355], [3.235, 0.392, 16.365], [0.432, 8.718, 16.384], [4.6, 2.479, 16.364], [4.603, 8.741, 16.394], [1.813, 4.55, 16.335], [7.411, 0.391, 16.36], [1.847, 10.822, 16.405], [7.394, 6.63, 16.358], [5.315, 0.399, 17.637], [5.307, 6.651, 17.617], [2.527, 2.476, 17.611], [8.107, 10.824, 17.642], [2.528, 8.731, 17.641], [8.073, 4.557, 17.608], [6.69, 2.472, 17.614], [6.695, 8.746, 17.675], [3.903, 4.563, 17.62], [1.141, 0.386, 17.642], [3.927, 10.829, 17.659], [1.131, 6.634, 17.617], [4.606, 2.489, 18.9], [4.605, 8.741, 18.911], [1.809, 4.548, 18.871], [7.406, 0.378, 18.885], [1.844, 10.827, 18.913], [7.4, 6.652, 18.867], [3.224, 0.394, 18.862], [3.216, 6.643, 18.865], [0.437, 2.474, 18.861], [6.008, 10.832, 18.898], [0.447, 8.733, 18.869], [5.99, 4.556, 18.858], [3.913, 10.815, 20.206], [3.863, 4.575, 20.168], [1.138, 0.391, 20.164], [6.683, 8.744, 20.186], [1.156, 6.62, 20.146], [6.714, 2.453, 20.135], [5.307, 0.384, 20.142], [5.293, 6.63, 20.128], [2.517, 2.483, 20.156], [8.108, 10.811, 20.155], [2.527, 8.732, 20.161], [8.082, 4.554, 20.143]]}}, {"contact_face": "(110)", "contact_strains_percent": [4.0, -5.0], "area_angstrom2": 87.2, "formula": "As19Ga43Ge25Ni87Sb20", "electron_barrier_eV": 0.26, "hole_barrier_eV": 0.16, "interface_energy_J_per_m2": 0.85, "rough_electron_barriers_at_the_semiconductors_upper_and_lower_faces_from_the_field_in_its_middle_eV": [0.49, 0.03], "depth_of_the_deepest_atom_whose_bonding_differs_from_the_bulks_angstrom": 4.2, "k_mesh": [6, 2, 1], "largest_force_eV_per_angstrom": 0.068, "relaxation_settled": true, "thickest_mixed_layer_angstrom": 0.5, "contact_atoms": 112, "contact_atoms_over_3.6_angstrom_from_the_semiconductors": 72, "structure_from_the_learned_potential": {"lattice_angstrom": [[4.176, 4.176, 0.0], [-12.527, 8.351, 0.0], [-2.49, 2.256, 37.378]], "species": ["Ni", "Ni", "Ni", "Ni", "Ni", "Ni", "Ni", "Ni", "Ni", "Ni", "Ni", "Ni", "Ge", "Ni", "Ge", "Ge", "Ni", "Ni", "Ge", "Ge", "Ni", "Ni", "Ni", "Ni", "Ni", "Ni", "Ni", "Ni", "Ni", "Ni", "Ga", "Ni", "Ga", "Ga", "Ni", "Sb", "Sb", "Ga", "Sb", "Sb", "Sb", "Ga", "Ga", "Ga", "Ga", "Ga", "As", "As", "As", "As", "As", "Ga", "Ga", "Ga", "Ga", "Ga", "Sb", "Sb", "Sb", "Sb", "Sb", "Ga", "Ga", "Ga", "Ga", "Ga", "As", "As", "As", "As", "As", "Ga", "Ga", "Ga", "Ga", "Ga", "Sb", "Sb", "Sb", "Sb", "Sb", "Ga", "Ga", "Ga", "Ga", "Ga", "As", "As", "As", "As", "As", "Ga", "Ga", "Ga", "Ga", "Ga", "Sb", "Sb", "Sb", "Sb", "Sb", "Ga", "Ga", "Ga", "Ga", "As", "Ga", "As", "As", "Ga", "As", "Ga", "Ga", "Ga", "Ni", "Ni", "Ni", "Ni", "Ni", "Ni", "Ni", "Ni", "Ni", "Ni", "Ni", "Ge", "Ge", "Ge", "Ge", "Ge", "Ni", "Ni", "Ni", "Ni", "Ni", "Ni", "Ni", "Ni", "Ni", "Ni", "Ni", "Ni", "Ni", "Ni", "Ni", "Ni", "Ni", "Ni", "Ni", "Ge", "Ge", "Ge", "Ge", "Ge", "Ni", "Ni", "Ni", "Ni", "Ni", "Ni", "Ni", "Ni", "Ni", "Ni", "Ni", "Ni", "Ni", "Ni", "Ni", "Ge", "Ge", "Ge", "Ge", "Ge", "Ni", "Ni", "Ni", "Ni", "Ni", "Ni", "Ni", "Ni", "Ni", "Ni", "Ni", "Ni", "Ni", "Ni", "Ni", "Ge", "Ge", "Ge", "Ge", "Ge"], "cartesian_positions_angstrom": [[-1.066, 1.514, -15.152], [-0.611, 4.03, -15.166], [-4.007, 4.854, -15.16], [-0.205, 6.53, -15.159], [-7.415, 5.66, -15.138], [-3.628, 7.339, -15.138], [-10.304, 8.998, -15.093], [-6.551, 10.672, -15.101], [-6.996, 8.157, -15.09], [2.675, 3.178, -15.094], [-2.475, 3.235, -13.939], [-5.898, 3.994, -13.945], [-2.078, 5.691, -13.916], [0.79, 2.306, -13.881], [1.268, 4.861, -13.894], [-5.527, 6.505, -13.881], [-5.131, 8.967, -13.849], [-8.43, 9.858, -13.841], [-8.862, 7.332, -13.834], [-12.19, 8.178, -13.751], [-0.109, 6.526, -12.672], [-7.383, 5.64, -12.66], [-4.002, 4.886, -12.664], [-0.485, 4.004, -12.616], [-3.703, 7.341, -12.6], [-1.133, 1.538, -12.592], [-6.504, 10.627, -12.558], [-10.262, 9.01, -12.545], [2.555, 3.182, -12.514], [-7.08, 8.181, -12.459], [-5.898, 3.996, -11.566], [-2.033, 5.744, -11.487], [-2.425, 3.356, -11.494], [-5.085, 8.96, -11.364], [-12.192, 8.271, -11.151], [-8.457, 10.002, -11.019], [0.631, 2.391, -10.938], [-9.983, 7.509, -10.589], [-7.072, 6.597, -10.392], [-4.105, 6.062, -10.24], [-0.028, 6.052, -10.089], [4.18, 4.181, -8.878], [-4.225, 8.507, -8.858], [-8.436, 8.458, -8.675], [0.116, 3.857, -8.628], [-4.206, 4.021, -8.504], [-10.512, 8.405, -7.292], [-2.176, 8.368, -7.297], [-6.286, 8.437, -7.343], [2.18, 4.13, -7.307], [-2.034, 4.098, -7.283], [-6.27, 10.477, -5.907], [-2.091, 6.251, -5.924], [-6.272, 6.303, -5.932], [-10.427, 10.445, -5.88], [-2.083, 2.047, -5.896], [-8.351, 6.264, -4.326], [0.0, 6.264, -4.326], [-4.176, 6.264, -4.326], [-8.351, 10.439, -4.326], [0.0, 2.088, -4.326], [-8.351, 8.351, -2.748], [-4.176, 4.176, -2.748], [-4.176, 8.351, -2.748], [0.0, 0.0, -2.748], [0.0, 4.176, -2.748], [-10.439, 8.351, -1.374], [-2.088, 8.351, -1.374], [-6.264, 8.351, -1.374], [2.088, 4.176, -1.374], [-2.088, 4.176, -1.374], [-6.264, 10.439, 0.0], [-2.088, 6.264, 0.0], [-6.264, 6.264, 0.0], [-10.439, 10.439, 0.0], [-2.088, 2.088, 0.0], [-8.351, 6.264, 1.579], [0.0, 6.264, 1.579], [-4.176, 6.264, 1.579], [-8.351, 10.439, 1.579], [0.0, 2.088, 1.579], [-8.351, 8.351, 3.158], [-4.176, 4.176, 3.158], [-4.176, 8.351, 3.158], [0.0, 0.0, 3.158], [0.0, 4.176, 3.158], [-10.439, 8.351, 4.531], [-2.088, 8.351, 4.531], [-6.264, 8.351, 4.531], [2.088, 4.176, 4.531], [-2.088, 4.176, 4.531], [-6.337, 10.452, 5.878], [-2.189, 6.273, 5.987], [-6.188, 6.249, 5.872], [-10.336, 10.438, 5.98], [-2.089, 2.083, 5.904], [-8.347, 6.248, 7.351], [-8.273, 10.868, 7.568], [0.026, 6.504, 7.507], [-0.014, 1.898, 7.505], [-4.261, 5.828, 7.572], [-8.216, 8.514, 8.665], [-4.308, 8.177, 8.702], [-0.258, 4.191, 8.799], [0.108, 1.438, 10.15], [-6.278, 8.353, 10.188], [-0.052, 6.907, 10.167], [-10.055, 8.929, 10.216], [-2.49, 7.651, 10.246], [-4.99, 5.426, 10.96], [1.524, 3.9, 10.826], [-7.609, 11.208, 10.96], [-1.724, 4.547, 10.839], [-8.386, 6.264, 11.068], [-9.665, 10.472, 11.955], [-6.405, 7.062, 12.1], [3.388, 4.577, 12.061], [-3.077, 6.288, 12.067], [-6.171, 9.61, 12.125], [-0.21, 2.882, 12.094], [0.278, 5.436, 12.086], [-6.958, 4.632, 12.221], [-3.536, 3.79, 12.148], [-9.813, 7.889, 12.236], [-7.644, 11.252, 13.388], [-4.611, 7.932, 13.424], [-2.098, 2.122, 13.388], [-7.99, 8.76, 13.423], [1.157, 1.198, 13.396], [-1.241, 7.108, 13.404], [-1.637, 4.618, 13.369], [-4.992, 5.432, 13.436], [-8.386, 6.26, 13.485], [1.598, 3.746, 13.44], [-9.484, 10.401, 14.63], [-6.49, 7.102, 14.66], [-6.121, 9.6, 14.662], [-3.12, 6.282, 14.649], [3.48, 4.583, 14.653], [-9.907, 7.905, 14.69], [0.2, 5.449, 14.667], [-3.527, 3.772, 14.662], [-2.719, 8.783, 14.695], [-0.258, 2.922, 14.681], [-8.001, 8.751, 15.917], [-4.617, 7.941, 15.923], [1.183, 1.235, 15.919], [-2.115, 2.084, 15.93], [-1.25, 7.116, 15.915], [-8.394, 6.257, 15.962], [-5.013, 5.438, 15.947], [-7.599, 11.253, 15.944], [1.624, 3.746, 15.942], [-1.675, 4.604, 15.935], [-2.734, 8.771, 17.198], [-3.556, 3.765, 17.188], [-6.116, 9.597, 17.189], [-9.468, 10.423, 17.189], [-0.248, 2.914, 17.206], [-6.505, 7.102, 17.187], [-3.132, 6.274, 17.18], [-9.88, 7.926, 17.202], [3.495, 4.582, 17.198], [0.193, 5.432, 17.2], [-8.398, 6.261, 18.455], [-5.021, 5.441, 18.446], [-7.586, 11.255, 18.462], [1.624, 3.746, 18.47], [-1.682, 4.6, 18.454], [-4.62, 7.939, 18.452], [-1.257, 7.107, 18.449], [-7.993, 8.758, 18.459], [1.193, 1.236, 18.468], [-2.116, 2.082, 18.472], [-3.135, 6.277, 19.701], [0.189, 5.424, 19.734], [-6.504, 7.107, 19.707], [-9.883, 7.926, 19.722], [3.492, 4.582, 19.736], [-2.728, 8.777, 19.707], [-3.55, 3.761, 19.708], [-6.115, 9.599, 19.718], [-9.467, 10.427, 19.737], [-0.252, 2.916, 19.741], [-4.609, 7.948, 20.973], [-1.246, 7.109, 20.965], [-8.004, 8.759, 20.994], [1.182, 1.241, 21.01], [-2.123, 2.077, 21.016], [-5.008, 5.445, 20.947], [-1.677, 4.591, 20.986], [-8.394, 6.261, 20.952], [-7.595, 11.257, 20.989], [1.614, 3.746, 21.011]]}, "structure_relaxed_in_r2scan": {"lattice_angstrom": [[4.176, 4.176, 0.0], [-12.527, 8.351, 0.0], [-2.475, 2.259, 37.385]], "species": ["Ni", "Ni", "Ni", "Ni", "Ni", "Ni", "Ni", "Ni", "Ni", "Ni", "Ni", "Ni", "Ge", "Ni", "Ge", "Ge", "Ni", "Ni", "Ge", "Ge", "Ni", "Ni", "Ni", "Ni", "Ni", "Ni", "Ni", "Ni", "Ni", "Ni", "Ga", "Ni", "Ga", "Ga", "Ni", "Sb", "Sb", "Ga", "Sb", "Sb", "Sb", "Ga", "Ga", "Ga", "Ga", "Ga", "As", "As", "As", "As", "As", "Ga", "Ga", "Ga", "Ga", "Ga", "Sb", "Sb", "Sb", "Sb", "Sb", "Ga", "Ga", "Ga", "Ga", "Ga", "As", "As", "As", "As", "As", "Ga", "Ga", "Ga", "Ga", "Ga", "Sb", "Sb", "Sb", "Sb", "Sb", "Ga", "Ga", "Ga", "Ga", "Ga", "As", "As", "As", "As", "As", "Ga", "Ga", "Ga", "Ga", "Ga", "Sb", "Sb", "Sb", "Sb", "Sb", "Ga", "Ga", "Ga", "Ga", "As", "Ga", "As", "As", "Ga", "As", "Ga", "Ga", "Ga", "Ni", "Ni", "Ni", "Ni", "Ni", "Ni", "Ni", "Ni", "Ni", "Ni", "Ni", "Ge", "Ge", "Ge", "Ge", "Ge", "Ni", "Ni", "Ni", "Ni", "Ni", "Ni", "Ni", "Ni", "Ni", "Ni", "Ni", "Ni", "Ni", "Ni", "Ni", "Ni", "Ni", "Ni", "Ni", "Ge", "Ge", "Ge", "Ge", "Ge", "Ni", "Ni", "Ni", "Ni", "Ni", "Ni", "Ni", "Ni", "Ni", "Ni", "Ni", "Ni", "Ni", "Ni", "Ni", "Ge", "Ge", "Ge", "Ge", "Ge", "Ni", "Ni", "Ni", "Ni", "Ni", "Ni", "Ni", "Ni", "Ni", "Ni", "Ni", "Ni", "Ni", "Ni", "Ni", "Ge", "Ge", "Ge", "Ge", "Ge"], "cartesian_positions_angstrom": [[-1.08, 1.504, -15.163], [-0.625, 4.028, -15.173], [-4.007, 4.849, -15.174], [-0.232, 6.525, -15.156], [-7.411, 5.653, -15.162], [-3.633, 7.334, -15.154], [-10.334, 8.991, -15.111], [-6.577, 10.671, -15.122], [-7.03, 8.15, -15.097], [2.674, 3.175, -15.085], [-2.487, 3.215, -13.953], [-5.907, 4.011, -13.961], [-2.096, 5.688, -13.912], [0.778, 2.295, -13.897], [1.257, 4.859, -13.907], [-5.548, 6.518, -13.896], [-5.158, 8.971, -13.889], [-8.455, 9.855, -13.857], [-8.888, 7.318, -13.857], [-12.209, 8.171, -13.724], [-0.132, 6.535, -12.68], [-7.398, 5.645, -12.691], [-4.016, 4.88, -12.674], [-0.502, 4.01, -12.638], [-3.732, 7.339, -12.632], [-1.134, 1.534, -12.613], [-6.544, 10.599, -12.569], [-10.259, 8.965, -12.576], [2.503, 3.155, -12.509], [-7.124, 8.172, -12.439], [-5.917, 3.985, -11.59], [-2.065, 5.765, -11.476], [-2.442, 3.377, -11.501], [-5.106, 8.944, -11.418], [-12.188, 8.275, -11.138], [-8.504, 10.013, -11.019], [0.586, 2.396, -10.942], [-9.983, 7.529, -10.63], [-7.18, 6.507, -10.352], [-4.13, 6.14, -10.239], [-0.052, 6.055, -10.094], [4.239, 4.175, -8.843], [-4.139, 8.491, -8.788], [-8.444, 8.513, -8.673], [0.127, 3.853, -8.63], [-4.187, 4.059, -8.525], [-10.489, 8.394, -7.248], [-2.124, 8.362, -7.238], [-6.28, 8.436, -7.356], [2.197, 4.133, -7.306], [-2.025, 4.097, -7.281], [-6.267, 10.465, -5.897], [-2.082, 6.231, -5.907], [-6.268, 6.314, -5.918], [-10.424, 10.457, -5.873], [-2.082, 2.04, -5.897], [-8.351, 6.264, -4.326], [0.0, 6.264, -4.326], [-4.176, 6.264, -4.326], [-8.351, 10.439, -4.326], [0.0, 2.088, -4.326], [-8.351, 8.351, -2.748], [-4.176, 4.176, -2.748], [-4.176, 8.351, -2.748], [0.0, 0.0, -2.748], [0.0, 4.176, -2.748], [-10.439, 8.351, -1.374], [-2.088, 8.351, -1.374], [-6.264, 8.351, -1.374], [2.088, 4.176, -1.374], [-2.088, 4.176, -1.374], [-6.264, 10.439, 0.0], [-2.088, 6.264, 0.0], [-6.264, 6.264, 0.0], [-10.439, 10.439, 0.0], [-2.088, 2.088, 0.0], [-8.351, 6.264, 1.579], [0.0, 6.264, 1.579], [-4.176, 6.264, 1.579], [-8.351, 10.439, 1.579], [0.0, 2.088, 1.579], [-8.351, 8.351, 3.158], [-4.176, 4.176, 3.158], [-4.176, 8.351, 3.158], [0.0, 0.0, 3.158], [0.0, 4.176, 3.158], [-10.439, 8.351, 4.531], [-2.088, 8.351, 4.531], [-6.264, 8.351, 4.531], [2.088, 4.176, 4.531], [-2.088, 4.176, 4.531], [-6.337, 10.454, 5.877], [-2.183, 6.268, 5.983], [-6.188, 6.247, 5.871], [-10.341, 10.446, 5.978], [-2.09, 2.083, 5.896], [-8.348, 6.25, 7.346], [-8.273, 10.854, 7.578], [0.025, 6.471, 7.513], [-0.018, 1.872, 7.494], [-4.256, 5.847, 7.573], [-8.213, 8.496, 8.678], [-4.316, 8.189, 8.707], [-0.208, 4.163, 8.822], [0.096, 1.409, 10.128], [-6.279, 8.354, 10.191], [-0.066, 6.936, 10.148], [-10.034, 8.96, 10.233], [-2.519, 7.645, 10.268], [-5.004, 5.453, 10.956], [1.523, 3.898, 10.858], [-7.6, 11.216, 10.962], [-1.706, 4.529, 10.86], [-8.387, 6.259, 11.051], [-9.634, 10.474, 11.969], [-6.428, 7.068, 12.109], [3.409, 4.579, 12.06], [-3.087, 6.282, 12.075], [-6.165, 9.618, 12.125], [-0.199, 2.88, 12.095], [0.244, 5.457, 12.092], [-6.96, 4.633, 12.245], [-3.552, 3.8, 12.135], [-9.805, 7.886, 12.251], [-7.643, 11.256, 13.411], [-4.614, 7.924, 13.422], [-2.102, 2.126, 13.363], [-7.99, 8.775, 13.424], [1.168, 1.186, 13.378], [-1.247, 7.117, 13.385], [-1.643, 4.604, 13.374], [-4.995, 5.435, 13.451], [-8.384, 6.259, 13.478], [1.599, 3.767, 13.423], [-9.507, 10.411, 14.634], [-6.492, 7.109, 14.659], [-6.119, 9.598, 14.658], [-3.103, 6.276, 14.652], [3.479, 4.59, 14.647], [-9.895, 7.901, 14.703], [0.203, 5.453, 14.659], [-3.54, 3.77, 14.656], [-2.722, 8.79, 14.71], [-0.258, 2.918, 14.663], [-8.001, 8.765, 15.922], [-4.615, 7.939, 15.926], [1.177, 1.233, 15.923], [-2.115, 2.092, 15.921], [-1.247, 7.113, 15.92], [-8.392, 6.262, 15.949], [-5.013, 5.441, 15.942], [-7.603, 11.259, 15.936], [1.616, 3.748, 15.926], [-1.671, 4.605, 15.922], [-2.73, 8.77, 17.204], [-3.55, 3.767, 17.179], [-6.107, 9.598, 17.178], [-9.469, 10.424, 17.185], [-0.249, 2.914, 17.197], [-6.509, 7.105, 17.179], [-3.136, 6.276, 17.174], [-9.879, 7.925, 17.204], [3.485, 4.584, 17.187], [0.196, 5.432, 17.194], [-8.394, 6.261, 18.452], [-5.019, 5.443, 18.443], [-7.587, 11.256, 18.456], [1.619, 3.743, 18.464], [-1.681, 4.605, 18.447], [-4.618, 7.942, 18.449], [-1.254, 7.108, 18.446], [-7.995, 8.763, 18.455], [1.189, 1.238, 18.465], [-2.118, 2.083, 18.47], [-3.133, 6.28, 19.696], [0.186, 5.421, 19.736], [-6.504, 7.108, 19.701], [-9.884, 7.925, 19.719], [3.484, 4.58, 19.726], [-2.721, 8.78, 19.718], [-3.547, 3.766, 19.701], [-6.109, 9.601, 19.706], [-9.462, 10.426, 19.737], [-0.256, 2.918, 19.733], [-4.608, 7.951, 20.963], [-1.244, 7.108, 20.96], [-7.992, 8.764, 20.98], [1.175, 1.238, 20.992], [-2.131, 2.079, 21.004], [-5.004, 5.447, 20.951], [-1.676, 4.598, 20.99], [-8.392, 6.267, 20.951], [-7.601, 11.262, 20.995], [1.608, 3.742, 21.011]]}}], "notes_on_the_results": {"notes": ["at electron barriers under 0.19 eV the Fermi level is inside r²SCAN's own conduction band, whose electrons may hold the barrier up", "at hole barriers under −0.03 eV the Fermi level is inside r²SCAN's own valence band, whose holes may hold the barrier up", "the search could add or remove atoms at the chemical potentials given, as if from a reservoir, and the interface energy includes what that gained; had the two crystals been their only source, with pure elements left over or the alloy's proportions shifted, the same cells would give 1.01 J/m², or less if those elements reacted in turn", "along (001) this ordered alloy is a stack of pure planes, and the search tried only three of each face's four endings, so which parent compound's layer meets the contact, and a surplus of up to a plane, may come from that limit or from only a slight preference"]}, "run_times": ["structure search with the learned potential PET-MAD, 7 runs (154 to 246 atoms): 861 to 1,520 s each on 16 vCPUs (AMD EPYC).", "r²SCAN relaxation in our DFT code, 3 runs (222 to 246 atoms): 219 to 331 s each on 60 vCPUs (AMD EPYC).", "r²SCAN single point in our DFT code (246 atoms): 1,955 s on 60 vCPUs (Intel Xeon).", "r²SCAN single point in our DFT code, 3 runs (194 to 232 atoms): 264 to 388 s each on 60 vCPUs (AMD EPYC, Intel Xeon).", "r²SCAN relaxation in our DFT code (194 atoms): 468 s on 16 vCPUs (AMD EPYC)."]}